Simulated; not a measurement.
{"material": "amorphous SiO₂/largely crystalline HfO₂ with an oxide layer of 75% Ra and 25% Y", "family": "dipole layers between amorphous silica and largely crystalline hafnia", "design": {"dopant": "Ra", "codopant": "Y", "share": 25}, "added_cations_1e14_per_cm2": {"Ra": 5.44, "Y": 1.81}, "method": "Learned potentials made this structure. NEP89 quenched the two films, and PET-MAD relaxed them, and then, with every mass set to 25 u, melted the middle of the stack at 5000 K, held it at 3200 K for 4.5 ps, cooled it to 1400 K in 9 ps and then to 100 K, and relaxed it. r²SCAN at 500 eV (PAW, Γ point, dipole correction) then relaxed it for up to 12 steps, towards 0.12 eV/Å. Atoms tagged 0 stayed where the potentials put them, and those tagged 2 moved as one body. The undoped stacks' and crystalline oxides' values were calculated beforehand in the DFT code, with the same PAW files. A threshold shift is the vacuum step of a blank, which is the same stack with a layer of HfO₂, less this stack's.", "check_against_measurements": "This method missed its check: for six elements, differences between mean shifts were 0.32 V off, where 0.25 was allowed and predicting no change gives 0.44. That supports a large change's direction, and not its size. The other quantities are unchecked. No measured shift was compared for Ra. Measured with Y alone, in other stacks: −0.14 V for 0.1 nm of its oxide, and −0.22 V for 0.7 nm (Zheng et al., IEEE Transactions on Electron Devices, 2022).", "limits": "There is no silicon channel, gate metal or fixed charge, and the layer was put at the interface by hand. The potentials have no explicit long-range electrostatics. PET-MAD's energies favour large dipoles more than r²SCAN's do, so it probably exaggerates differences between layers. The slab's free faces can set its gap. The melt's height is fixed by an assumed volume for each oxide, which the added thickness mostly repeats.", "note": "This is one small glass. Its step scatters from glass to glass by 0.6 to 1.2 V, depending on the layer, so only the mean of many is a prediction. A state's shares are as the DFT code divides it among the atoms, and another division would give other shares.", "zero_of_the_shifts": "The blank only adds HfO₂ to HfO₂, which should shift nothing, yet its vacuum step lies 0.26 ± 0.05 V from that of the stack with no layer, for an unknown cause. So the zero of these shifts is unsure by about that much, and those from the blank were mostly more negative than the measured ones.", "threshold_shift_of_all_cells_V": {"mean": -0.952, "standard_error": 0.089, "cells": 128, "mean_from_the_stack_with_no_layer": -0.687}, "r2SCAN": {"vacuum_step_hafnia_less_silica_eV": -2.903, "slab_gap_eV": 2.652, "highest_filled_state_shares": {"O": 0.94, "Si": 0.04, "Hf": 0.0, "Ra": 0.01, "Y": 0.0}, "lowest_empty_state_shares": {"O": 0.39, "Si": 0.0, "Hf": 0.61, "Ra": 0.0, "Y": 0.0}, "threshold_shift_V": 1.285, "largest_force_left_eV_per_angstrom": 0.041, "dopants": {"Ra": {"effective_coordination_number": 5.94, "oxygen_bond_angstrom": 2.804, "share_of_its_oxygens_on_Si": 0.5, "share_of_its_oxygens_on_Hf": 0.61}, "Y": {"effective_coordination_number": 4.12, "oxygen_bond_angstrom": 2.191, "share_of_its_oxygens_on_Si": 0.62, "share_of_its_oxygens_on_Hf": 0.38}}, "Si_O_Si_bridges": 41, "oxygens_on_one_Si": 14, "O_O_bonds": 0}, "structure_from_the_learned_potentials": {"cell_angstrom": [10.5, 10.5, 30.0], "elements": "O O O O Si O Si O O O O O Si O O Si Si Si O Si Si O O O Si O Si O O Si O O O Si O O O O O Si Si O O Si O O O O O Si Si O O O O O O Si Si O Si O O O Si Si O O Si O O Si O O Hf Hf O O O O O O O O O Hf Hf O Hf O Hf Hf Hf Hf O O Hf O Hf O O O O O O O O Hf Hf O Hf Hf Hf O O O Hf O O O O O O Hf O Hf O O O O O O Hf Hf O O O Hf O O O O Hf Hf Ra O Ra O Y O O O O Ra O Ra O Y Ra Ra O", "tags": "10110000110111101011100100001110110111110001000101110100000011100101001011211212112221121211122221221211121222221122222121121111121221211112221211111111111111111", "positions_angstrom": [[4.597, 8.22, 10.237], [8.443, 6.073, 7.927], [5.972, 9.671, 12.274], [6.69, 9.911, 9.926], [9.724, 2.888, 8.408], [2.887, 0.908, 8.113], [4.263, 3.494, 7.081], [10.034, 6.24, 5.917], [0.862, 9.43, 10.163], [10.098, 0.727, 11.701], [4.219, 4.968, 6.414], [9.948, 6.771, 10.204], [3.208, 1.852, 9.438], [5.371, 5.711, 10.159], [8.394, 2.964, 12.748], [7.697, 0.242, 5.938], [2.914, 5.087, 12.134], [8.454, 5.959, 6.294], [3.974, 2.065, 13.495], [4.208, 6.828, 14.126], [8.749, 8.519, 15.245], [3.634, 6.554, 8.276], [2.22, 6.694, 6.111], [3.538, 3.718, 11.524], [1.938, 1.7, 7.026], [7.77, 4.581, 5.704], [6.352, 8.117, 6.198], [4.83, 7.526, 6.053], [7.903, 5.121, 10.227], [6.281, 8.816, 13.655], [6.748, 5.175, 12.465], [3.028, 2.708, 6.325], [8.909, 8.938, 9.17], [9.169, 5.69, 9.352], [8.655, 2.882, 7.221], [9.045, 1.994, 9.558], [5.487, 7.429, 13.316], [4.29, 9.33, 17.304], [4.288, 1.461, 10.625], [4.41, 2.408, 11.978], [7.491, 9.409, 8.581], [9.236, 10.458, 5.495], [0.541, 7.594, 8.012], [1.084, 0.301, 11.135], [6.641, 9.567, 5.466], [3.904, 3.24, 8.673], [10.012, 4.357, 9.043], [1.418, 5.028, 12.662], [6.643, 8.289, 7.781], [4.117, 6.683, 9.831], [6.749, 5.882, 11.002], [1.902, 10.345, 12.43], [7.672, 0.173, 7.572], [6.052, 2.649, 11.993], [0.144, 10.117, 7.779], [0.609, 8.67, 5.611], [5.844, 3.1, 6.91], [0.024, 8.908, 8.86], [0.727, 7.261, 6.412], [7.322, 1.73, 5.386], [6.941, 3.647, 13.012], [3.917, 5.358, 13.45], [2.877, 7.71, 14.156], [1.306, 0.767, 5.854], [0.179, 10.134, 6.149], [5.972, 8.776, 10.888], [0.671, 2.4, 7.827], [6.988, 7.513, 11.09], [3.73, 6.478, 6.678], [7.495, 7.1, 5.652], [1.796, 1.588, 10.324], [7.357, 3.101, 6.292], [8.909, 0.034, 18.707], [0.376, 8.96, 17.714], [7.46, 7.063, 24.186], [2.619, 3.613, 20.787], [0.388, 1.882, 16.135], [8.608, 1.814, 24.614], [9.46, 5.059, 21.043], [8.934, 3.565, 22.801], [7.198, 1.862, 20.558], [10.174, 9.311, 20.908], [3.358, 5.31, 24.611], [0.96, 3.561, 22.608], [0.921, 8.813, 24.566], [1.228, 0.34, 20.472], [10.148, 5.085, 19.111], [8.609, 8.812, 24.614], [7.793, 3.811, 20.749], [6.209, 3.566, 22.601], [5.593, 8.075, 16.752], [1.605, 3.004, 17.272], [2.726, 7.305, 20.368], [7.46, 3.564, 24.187], [3.364, 8.817, 24.61], [6.168, 8.815, 24.555], [4.8, 8.816, 23.081], [3.59, 5.43, 21.017], [10.052, 8.814, 23.092], [3.363, 1.814, 24.61], [0.798, 6.886, 19.658], [3.679, 3.564, 22.793], [8.501, 3.858, 18.95], [3.359, 6.516, 18.672], [2.373, 9.262, 20.165], [3.684, 7.064, 22.801], [6.458, 3.642, 14.536], [4.799, 1.816, 23.08], [7.463, 0.062, 24.187], [0.919, 1.815, 24.569], [10.051, 1.815, 23.093], [2.213, 3.562, 24.191], [8.399, 0.311, 20.637], [2.676, 1.635, 20.979], [8.932, 7.067, 22.796], [6.163, 5.315, 24.558], [2.213, 7.064, 24.191], [6.21, 7.062, 22.599], [0.962, 7.067, 22.607], [5.47, 4.325, 17.281], [3.683, 0.066, 22.794], [1.17, 1.084, 18.546], [4.742, 6.587, 15.665], [2.218, 0.063, 24.192], [4.777, 8.321, 20.845], [6.449, 7.392, 20.432], [7.766, 8.821, 20.266], [9.978, 1.559, 20.991], [1.372, 3.884, 19.288], [0.916, 5.318, 24.559], [7.609, 8.099, 16.351], [8.606, 5.316, 24.61], [4.797, 5.313, 23.083], [4.841, 5.137, 18.916], [6.167, 1.817, 24.554], [5.973, 7.037, 18.504], [6.384, 5.259, 20.397], [9.779, 8.267, 19.205], [4.132, 3.357, 19.539], [8.936, 0.064, 22.801], [0.962, 0.063, 22.611], [6.211, 0.063, 22.601], [10.235, 0.284, 17.243], [10.047, 5.317, 23.086], [1.607, 6.762, 16.42], [9.8, 7.318, 15.033], [0.398, 2.752, 13.491], [2.999, 6.26, 10.962], [4.381, 3.554, 15.498], [3.359, 2.006, 16.764], [8.909, 6.63, 18.596], [7.894, 8.692, 13.802], [9.446, 9.96, 15.563], [7.998, 5.094, 16.347], [5.602, 9.396, 14.979], [4.58, 0.7, 18.994], [0.048, 4.578, 17.184], [8.095, 1.326, 11.181], [0.368, 7.569, 12.387], [3.096, 10.389, 14.797], [2.428, 4.309, 16.0]]}, "structure_after_r2SCAN": {"cell_angstrom": [10.5, 10.5, 30.0], "elements": "O O O O Si O Si O O O O O Si O O Si Si Si O Si Si O O O Si O Si O O Si O O O Si O O O O O Si Si O O Si O O O O O Si Si O O O O O O Si Si O Si O O O Si Si O O Si O O Si O O Hf Hf O O O O O O O O O Hf Hf O Hf O Hf Hf Hf Hf O O Hf O Hf O O O O O O O O Hf Hf O Hf Hf Hf O O O Hf O O O O O O Hf O Hf O O O O O O Hf Hf O O O Hf O O O O Hf Hf Ra O Ra O Y O O O O Ra O Ra O Y Ra Ra O", "tags": "10110000110111101011100100001110110111110001000101110100000011100101001011211212112221121211122221221211121222221122222121121111121221211112221211111111111111111", "positions_angstrom": [[4.557, 8.214, 10.22], [8.443, 6.073, 7.927], [5.93, 9.62, 12.26], [6.658, 9.903, 9.905], [9.724, 2.888, 8.408], [2.887, 0.908, 8.113], [4.263, 3.494, 7.081], [10.034, 6.24, 5.917], [0.897, 9.4, 10.139], [10.034, 0.638, 11.617], [4.219, 4.968, 6.414], [9.914, 6.785, 10.179], [3.175, 1.856, 9.433], [5.334, 5.691, 10.176], [8.358, 2.903, 12.694], [7.697, 0.242, 5.938], [2.803, 5.024, 11.999], [8.454, 5.959, 6.294], [3.93, 2.062, 13.415], [4.088, 6.722, 13.98], [8.616, 8.283, 15.195], [3.634, 6.554, 8.276], [2.22, 6.694, 6.111], [3.41, 3.64, 11.396], [1.938, 1.7, 7.026], [7.77, 4.581, 5.704], [6.352, 8.117, 6.198], [4.83, 7.526, 6.053], [7.874, 5.103, 10.185], [6.206, 8.686, 13.59], [6.784, 5.167, 12.442], [3.028, 2.708, 6.325], [8.908, 8.958, 9.172], [9.158, 5.682, 9.348], [8.655, 2.882, 7.221], [9.039, 1.982, 9.53], [5.364, 7.346, 13.19], [4.144, 9.06, 17.219], [4.251, 1.401, 10.591], [4.363, 2.399, 11.9], [7.491, 9.409, 8.581], [9.236, 10.458, 5.495], [0.541, 7.594, 8.012], [1.042, 0.279, 11.085], [6.641, 9.567, 5.466], [3.904, 3.24, 8.673], [10.012, 4.357, 9.043], [1.318, 4.983, 12.528], [6.643, 8.289, 7.781], [4.093, 6.673, 9.825], [6.735, 5.87, 10.975], [1.842, 10.402, 12.41], [7.672, 0.173, 7.572], [5.989, 2.692, 11.889], [0.144, 10.117, 7.779], [0.609, 8.67, 5.611], [5.844, 3.1, 6.91], [0.024, 8.908, 8.86], [0.727, 7.261, 6.412], [7.322, 1.73, 5.386], [6.921, 3.609, 12.932], [3.836, 5.258, 13.295], [2.774, 7.618, 14.014], [1.306, 0.767, 5.854], [0.179, 10.134, 6.149], [5.94, 8.763, 10.854], [0.671, 2.4, 7.827], [6.959, 7.503, 11.031], [3.73, 6.478, 6.678], [7.495, 7.1, 5.652], [1.746, 1.583, 10.296], [7.357, 3.101, 6.292], [8.9, -0.218, 18.593], [0.353, 8.699, 17.594], [7.444, 6.786, 24.059], [2.622, 3.343, 20.632], [0.492, 1.525, 15.961], [8.592, 1.537, 24.487], [9.461, 4.765, 20.93], [8.918, 3.288, 22.674], [7.177, 1.591, 20.459], [10.162, 9.044, 20.789], [3.342, 5.033, 24.484], [0.944, 3.284, 22.481], [0.905, 8.536, 24.439], [1.228, 0.08, 20.336], [10.132, 4.812, 18.968], [8.593, 8.535, 24.487], [7.787, 3.538, 20.605], [6.193, 3.289, 22.474], [5.455, 7.854, 16.628], [1.574, 2.779, 17.071], [2.683, 7.031, 20.2], [7.444, 3.286, 24.06], [3.348, 8.54, 24.483], [6.152, 8.538, 24.428], [4.784, 8.539, 22.954], [3.509, 5.184, 20.929], [10.036, 8.537, 22.965], [3.347, 1.537, 24.483], [0.765, 6.62, 19.527], [3.663, 3.286, 22.666], [8.484, 3.574, 18.827], [3.316, 6.233, 18.527], [2.348, 8.991, 20.055], [3.668, 6.787, 22.674], [6.406, 3.563, 14.444], [4.783, 1.538, 22.953], [7.447, -0.215, 24.06], [0.903, 1.538, 24.442], [10.035, 1.538, 22.966], [2.197, 3.285, 24.064], [8.379, 0.042, 20.498], [2.666, 1.368, 20.883], [8.916, 6.79, 22.668], [6.147, 5.037, 24.431], [2.197, 6.786, 24.064], [6.194, 6.785, 22.472], [0.946, 6.789, 22.48], [5.403, 4.175, 17.128], [3.667, -0.211, 22.667], [1.143, 0.826, 18.457], [4.586, 6.41, 15.52], [2.202, -0.214, 24.065], [4.771, 8.047, 20.74], [6.439, 7.129, 20.286], [7.756, 8.558, 20.187], [9.963, 1.286, 20.882], [1.375, 3.625, 19.15], [0.899, 5.041, 24.432], [7.49, 7.868, 16.313], [8.59, 5.039, 24.483], [4.781, 5.036, 22.956], [4.837, 4.903, 18.778], [6.151, 1.539, 24.427], [5.903, 6.8, 18.397], [6.382, 5.0, 20.279], [9.753, 8.002, 19.081], [4.188, 3.116, 19.486], [8.92, -0.214, 22.674], [0.946, -0.214, 22.484], [6.195, -0.214, 22.474], [10.221, 0.017, 17.115], [10.031, 5.04, 22.959], [1.558, 6.552, 16.25], [9.66, 7.084, 14.995], [0.503, 2.647, 13.336], [2.932, 6.237, 10.887], [4.314, 3.448, 15.309], [3.385, 1.906, 16.7], [8.845, 6.366, 18.558], [7.802, 8.485, 13.749], [9.287, 9.723, 15.537], [7.926, 4.986, 16.231], [5.544, 9.21, 14.947], [4.476, 0.522, 18.798], [-0.0, 4.324, 17.072], [8.074, 1.305, 11.14], [0.37, 7.578, 12.359], [3.063, 10.311, 14.71], [2.26, 4.026, 15.692]]}, "run_times": ["melt and quench of 2 cells with the learned potential PET-MAD, 64 runs (161 atoms): 4,298 to 8,013 s each on 4 vCPUs (AMD EPYC).", "r²SCAN relaxation, 128 runs (161 atoms): 317 to 2,439 s each on 16 vCPUs (AMD EPYC, Intel Xeon).", "HSE06 single point, 4 runs (161 atoms): 705 to 939 s each on 16 vCPUs (AMD EPYC, Intel Xeon)."]}